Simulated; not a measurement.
{"formula": "SrLaO2(O2)", "space_group": "Cm", "property": "surface energy and band edges", "of": {"face": "(1 0 0)", "terminations": ["O, with La at 0.30 Å beneath it as cut", "O, with O at 0.94 Å, O at 1.51 Å and Sr at 1.86 Å beneath it as cut"]}, "method": {"name": "r²SCAN on a slab, with HSE06 for the band edges that are marked so", "program": "dft", "known_error": "Magnets with a gap are untested, and on ten faces of other crystals ionisation energies were on average 0.8 eV too low in r²SCAN and 0.4 eV off in HSE06, and up to 1.7 and 1.1 too low."}, "notes": ["The slab was started in the crystal's magnetic order, and no other was tried at the face.", "The band edges given are the crystal's own.", "The surface stress is rough: in our test on one face of a metal, it went from 0.8 to 1.9 N/m with the mesh and the thickness.", "The moments are sizes, for each element's outermost atoms, however deep those lie. Each is within a sphere whose radius is about 0.4 of its atom's shortest bond, so a change in that bond at the face changes the value by that alone.", "The cut breaks 10.3 La–O (2.37 to 2.86 Å) and 10.3 Sr–O (2.45 to 2.81 Å) bonds per nm², for the two new faces together.", "The slab's two sides differ, so its energy and stress are their means, and any pair of numbers is in the order of the terminations.", "The slab's atoms weren't shaken in DFT, so any distortion that orders the orbitals at the face may have been missed. In our tests with a U on six faces whose ions have a choice of orbitals, shaking lowered two surface energies, by 12 and 23%.", "The slab is bare and stoichiometric. A learned potential (PET-OMat) chose its cut and starting positions, from which r²SCAN relaxed it, with its middle held. A reconstruction may have been missed.", "The remaining notes are on the crystal's structure and ground state.", "Where the moments lie on non-metals, the gap in r²SCAN can be far narrower than a hybrid functional's.", "r²SCAN can choose the wrong magnetic order, or give one to a crystal that really has none."], "caution": "Some of these results are doubtful; see the notes after them.", "values": {"mean_surface_energy_J_per_m2": 0.84, "ionisation_energy_eV": [3.48, 5.49], "electron_affinity_eV": [3.19, 5.19], "ionisation_energy_hse06_eV": [4.21, 6.13], "electron_affinity_hse06_eV": [2.45, 4.37], "work_function_eV": [3.38, 5.38], "mean_tensile_surface_stress_averaged_over_directions_N_per_m": 0.2, "outer_atoms_move_out_from_slab_middle_A": [{"O": -0.12}, {"O": -0.81}], "moment_within_spheres_of_topmost_atoms_μB": [{"O": 0.01}, {"O": 0.45}], "their_moment_within_spheres_in_the_crystal_μB": [{"O": 0.03}, {"O": 0.3}]}, "structure": {"cell": {"a": 6.924, "b": 4.14, "c": 7.007, "beta": 97.97}, "sites": [["Sr", "2a", 0, 0, 0], ["La", "2a", 0.3975, 0, 0.418], ["O", "2a", 0.0513, 0, 0.3739], ["O", "2a", 0.3538, 0, 0.0932], ["O", "2a", 0.6332, 0, 0.7701], ["O", "2a", 0.7708, 0, 0.654]], "relaxed_in": "r²SCAN", "starting_structure": "a calculated one from the Alexandria database", "slab": {"atoms": 36, "thickness_A": 20.6, "surface_cell": {"a": 4.14, "b": 7.01, "gamma": 90.0}}}, "ground_state": {"method": "r²SCAN", "program": "dft", "energy_above_hull_meV_per_atom": 90, "magnetic_order": "ferromagnetic", "kind_of_order_is_decided_in_this_method": false}, "notes_on_the_results": {"notes": ["Those differ slightly, which adds to the error of any difference between the runs, and can by itself fail a check.", "Relaxing moves O atoms by up to 1.3 Å, so the values are of a face that has rearranged, and may no longer end as it was cut.", "The slab has no gap. That may be because its faces have states of their own or charge passes between them, but also because its d or f electrons have filled other orbitals than in the crystal, so all its values are doubtful.", "HSE06 was run on a mesh that is coarse for a slab with no gap, so its band edges are less sure.", "Another cut of this face gives 0.77 J/m², as the mean of its two sides.", "The remaining notes are on the crystal's structure and ground state.", "The magnetic order is undecided, since the lowest states are too close to rank with confidence.", "The gap depends on the order: in r²SCAN and on the same k-points, another state, with opposed spins and no net moment, has a gap that is 0.13 eV wider."]}, "run_times": {"this_property": ["The learned potential PET-OMat, first guess at the structure, which DFT may not use (6 atoms): 9 s on 4 vCPUs (AMD EPYC).", "The learned potential PET-OMat, screening and relaxations of candidate slabs, 4 runs (at most 96 atoms): from 42 s (1 face) to 4.0 min (12 faces) on 16 vCPUs, summing to 7.1 min.", "r²SCAN single point (36 atoms, 28 k-points, spin-polarised, cell with vacuum): 6 s on one H100 GPU.", "r²SCAN single point, 4 runs (spin-polarised): from 8 s (6 atoms, 245 k-points) to 99 s (18 atoms, 49 k-points, cell with vacuum) on 4 vCPUs, summing to 3.0 min.", "r²SCAN single point, 6 runs (spin-polarised): from 30 s (6 atoms, 1,960 k-points) to 7.9 min (36 atoms, 112 k-points, cell with vacuum) on 16 vCPUs, summing to 18 min.", "r²SCAN relaxation in a fixed cell, 2 runs (spin-polarised, cell with vacuum, 7 steps): 58 s (24 atoms, 18 k-points) and 5.7 min (36 atoms, 45 k-points) on 16 vCPUs (AMD EPYC).", "r²SCAN relaxation in a fixed cell (24 atoms, 45 k-points, spin-polarised, cell with vacuum, 6 steps): 7 s on one H100 GPU.", "r²SCAN single point with band energies, 2 runs (36 atoms, 112 k-points, bands at 35 k-points, spin-polarised, cell with vacuum): 4.8 to 6.8 min each on 16 vCPUs (AMD EPYC).", "HSE06 single point with band energies (6 atoms, 75 k-points, bands at 7 k-points, spin-polarised): 22 s on 16 vCPUs (AMD EPYC).", "r²SCAN single point with band energies, 2 runs (6 atoms, bands at 1 k-point, spin-polarised): 8 s (196 k-points) and 11 s (75 k-points) on 4 vCPUs.", "HSE06 single point (24 atoms, 15 k-points, spin-polarised, cell with vacuum): 45 min on 16 vCPUs (Intel Xeon).", "r²SCAN single point, 24 runs (spin-polarised): from 17 s (24 atoms, 15 k-points, cell with vacuum) to 6.3 min (36 atoms, 112 k-points, cell with vacuum) on 16 vCPUs (AMD EPYC), summing to 50 min.", "r²SCAN single point, 2 runs (6 atoms, 280 k-points, spin-polarised): 21 to 29 s each on 4 vCPUs (AMD EPYC).", "r²SCAN relaxation in a fixed cell, 12 runs (spin-polarised, cell with vacuum): from 71 s (24 atoms, 54 k-points, 6 steps) to 4.7 min (36 atoms, 54 k-points, 7 steps) on 16 vCPUs (AMD EPYC), summing to 27 min.", "HSE06 single point, 4 runs (24 atoms, 15 k-points, spin-polarised, cell with vacuum): 2.0 to 2.7 min each on 16 vCPUs (AMD EPYC), summing to 9.2 min.", "Together these used 47 vCPU-hours and 13 s of an H100.", "These runs were for 7 cuts of its faces together."]}}